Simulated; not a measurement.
{"formula": "CsUI6", "space_group": "R-3", "property": "magnetic ground state among collinear orders", "method": {"name": "r²SCAN+U (U = 1 eV on uranium)", "program": "dft", "known_error": "On oxides and halides of Ce and uranium we have tested it on only two measured magnets, which are too few to give its error."}, "notes": ["The moments are spins alone, and a site's is that within a sphere whose radius is about 0.4 of its atom's shortest bond.", "The values with spin–orbit coupling rest on a further run, with no atom moved and the spins started along c. All the others leave it out. A small change in an actinide's spin doesn't show that the coupling matters little.", "The moments on uranium are the spins alone, without the orbital moment, which opposes the spin and is usually as large or larger. The real moments on uranium, and their order, may be quite different, or they may vanish.", "In our tests on UO₂, CeO₂ and CeF₃, the gap in r²SCAN+U was about 1 to 3 eV too narrow (against the measured gaps in Chen and Kaltsoyannis, J. Phys. Chem. C 126, 11426, 2022; Lukens et al., Chemical Science, 2023; and Itoh et al., Journal of Luminescence, 2009).", "With spin–orbit coupling a gap in r²SCAN+U is usually too narrow, so it needn't be nearer the real one than the gap without."], "caution": "Some of these results are doubtful; see the notes after them.", "values": {"magnetic_order": "antiferromagnetic", "kind_of_order_is_decided_in_this_method": true, "net_moment_μB_per_formula_unit": 0.0, "site_moments_μB": {"U": [1.57, -1.57], "I": [0.08, -0.08]}, "with_spin_orbit": {"sizes_of_spin_moments_μB": {"U": 1.41}}, "without_it_on_the_same_k_points": {"sizes_of_spin_moments_μB": {"U": 1.57}}, "list_of_orders_from_another_structure_or_filling": [{"order": "the ground state's order (spins opposed in 2/3 of the U–U pairs at 7.53 Å)", "energy_meV_per_magnetic_atom": -6.9}, {"order": "spins opposed in 1/3 of the U–U pairs at 7.53 Å", "energy_meV_per_magnetic_atom": -6.0}, {"order": "spins opposed in all of the U–U pairs at 7.53 Å", "energy_meV_per_magnetic_atom": -2.6}, {"order": "parallel spins", "energy_meV_per_magnetic_atom": 0}]}, "structure": {"cell": {"a": 11.429, "c": 10.182}, "sites": [["Cs", "3a", 0, 0, 0], ["U", "3b", 0, 0, 0.5], ["I", "18f", 0.0556, 0.2312, 0.6679]], "relaxed_in": "r²SCAN+U (U = 1 eV on uranium)", "starting_structure": "a calculated one from the Alexandria database"}, "ground_state": {"method": "r²SCAN+U", "program": "dft", "energy_above_hull_meV_per_atom": 18}, "notes_on_the_results": {"notes": ["By their coarse meshes of k-points, the list's energies can be several meV off.", "The runs in the list of orders had another structure, spin state or filling of the orbitals than the ground state, so their energies don't measure the coupling of its spins.", "The crystal's relaxation began in space group C2/m with 8 atoms in the primitive cell, and didn't keep that symmetry, though it ended within 0.03 Å of some that it had lacked.", "Spins are opposed in 2/3 of the U–U pairs at 7.42 Å and in 2/3 at 9.47 Å. The spins form alternating (2 −1 0) layers, 5.7 Å apart. With its spins parallel, the net moment is 1.00 μB per formula unit, which counts the spin outside the spheres too.", "This is the lowest state found from five collinear starts. The list's distances and energies, per U, are from rougher runs with fewer k-points, on the structure to which parallel spins first relaxed. With the two compared states relaxed and with the full k-points, this state lies 3.9 meV per U below parallel spins. The list leaves out the state without moments, which lies at +992.", "Parallel spins gain 80 meV per U by a distortion that changes the crystal's symmetry, to which an opposed order led, and the comparison allows for that. Much of that gain may come from another filling of the f orbitals, and not from the atoms' moves.", "The electrons with a U may settle in several states, and this is the lowest that a search found in this cell. The orbitals with a U have less symmetry than the starting structure, and the atoms were free to follow. An order of f orbitals can distort a crystal far more here than it really does."]}}